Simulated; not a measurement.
{"formula": "La8PtGe5", "space_group": "I-4", "property": "plasma frequency and Fermi velocity", "method": {"name": "r²SCAN", "program": "The DFT code and BoltzTraP2 26.3.1", "known_error": "In our tests on 28 metals, its plasma frequencies missed the measured ones by 13% in the median and were mostly too high, most of all in the magnets Fe and FeSn, at 1.7 and 2.6 times the measured."}, "notes": ["BoltzTraP2 interpolated the bands from 537 irreducible k-points. The sums over the Fermi surface are at 300 K, without spin–orbit coupling. The plasma frequency is Drude's, unscreened. All electrons are taken to have one mean free path λ, which isn't calculated. Correlations that make electrons heavier are left out."], "caution": "Some of these results are doubtful; see the notes after them.", "values": {"plasma_frequency_eV": 0.62, "rms_fermi_velocity_1e5_m_per_s": 1.52, "resistivity_times_mean_free_path_1e-16_ohm_m2": 213, "lowest_plasma_frequency_eV": 0.5, "highest_plasma_frequency_eV": 0.67, "resistivity_times_mean_free_path_along_best_axis_1e-16_ohm_m2": 178, "resistivity_times_mean_free_path_along_worst_axis_1e-16_ohm_m2": 354}, "structure": {"cell": {"a": 9.261, "c": 9.547}, "sites": [["La", "8g", 0.0655, 0.3058, 0.9417], ["La", "8g", 0.0674, 0.1842, 0.3161], ["Pt", "2a", 0, 0, 0], ["Ge", "2c", 0, 0.5, 0.25], ["Ge", "8g", 0.1211, 0.252, 0.6252]], "relaxed_in": "r²SCAN", "starting_structure": "a calculated one from the Alexandria database"}, "ground_state": {"method": "r²SCAN", "program": "dft", "energy_above_hull_meV_per_atom": 29, "magnetic_order": "none"}, "notes_on_the_results": {"notes": ["The plasma frequency is 0.67 eV in the ab plane and 0.50 along c, with a root mean square of 0.62. On their own k-mesh, these sums have 0.19 states per eV and atom at the Fermi level.", "The resistivity times λ is 178 × 10⁻¹⁶ Ω m² in the ab plane and 354 along c, with a harmonic mean of 213.", "In this method it has few carriers, whose number rests on a slight overlap of the bands, so these figures are only rough."]}, "run_times": {"this_property": ["r²SCAN single point with band energies, 7 runs (14 atoms, 108 k-points): from 18 s (bands at 32 k-points) to 1.7 min (bands at 537 k-points) on 16 vCPUs (AMD EPYC), summing to 6.9 min.", "BoltzTraP2, band interpolation and Boltzmann transport, 4 runs (14 atoms, 7 bands): from 3 s (32 irreducible k-points) to 3 s (537 irreducible k-points) on 4 vCPUs (AMD EPYC), summing to 12 s.", "Together these used 1.9 vCPU-hours."]}}